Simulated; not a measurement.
{"formula": "Cs2Ag2HfS4", "space_group": "C222", "property": "refractive index and optical absorption", "method": {"name": "r²SCAN+rVV10 by independent particles, moved to HSE06's gap, without excitons, local fields, phonons or spin–orbit coupling", "program": "dft", "known_error": "In our tests on 54 crystals with direct gaps over 1.2 eV, it missed the refractive index measured below the gap by 3% on average, while Abbe numbers were about a quarter too high, and absorption near the edge was often only half the measured."}, "notes": ["The onsets share the error of HSE06's gap. In our tests on nine compounds of Cu with an early transition metal, HSE06 was usually too wide, by 0.3 eV on average, and in two such oxides of Ag it was within 0.25.", "The remaining notes are on the crystal's structure and ground state.", "r²SCAN+rVV10 puts Cu's and Ag's filled d levels too high, so such a compound's gap is typically 0.6 to 1.1 eV too narrow, and can close."], "values": {"refractive_index_at_long_wavelengths": 2.16, "electronic_permittivity": 4.68, "refractive_index_at_589_nm": 2.26, "refractive_index_at_589_nm_by_polarisation": {"along a": 2.28, "along b": 2.21, "along c": 2.28}, "birefringence_at_long_wavelengths": 0.062, "birefringence_at_589_nm": 0.073, "abbe_number": 16, "onset_of_direct_absorption_at_1_per_μm_eV": 3.77, "onset_above_band_gap_eV": 0.61, "onset_of_direct_absorption_at_10_per_μm_eV": 4.05, "direct_absorption_at_589_nm_per_μm": 0, "efficiency_of_an_ideal_solar_cell_0.5_μm_thick_by_direct_absorption_percent": 0.4}, "structure": {"cell": {"a": 6.102, "b": 13.798, "c": 6.087}, "sites": [["Cs", "4k", 0.25, 0.25, 0.2731], ["Ag", "2a", 0, 0, 0], ["Ag", "2c", 0.5, 0, 0.5], ["Hf", "2b", 0, 0.5, 0], ["S", "8l", 0.2262, 0.3979, 0.7752]], "relaxed_in": "r²SCAN+rVV10", "starting_structure": "a calculated one, made by putting other elements into a structure from the Materials Project or the Crystallography Open Database and relaxing it with the learned potential PET-OMat"}, "ground_state": {"method": "r²SCAN+rVV10", "program": "dft", "energy_above_hull_meV_per_atom": 0, "magnetic_order": "none"}, "notes_on_the_results": {"notes": ["Every transition is moved up by 0.68 eV, which makes the least direct gap 3.66 eV, as in HSE06. The band gap in HSE06 is 3.16 eV, and without phonons nothing is absorbed between the two.", "The transition across r²SCAN+rVV10's least direct gap, at Γ, is allowed: its Kane energy 2|p|²/m is 1.09 eV, as a mean over polarisations (0.00 along a, 3.3 along b and 0.00 along c).", "Some polarisation reaches 1 per μm at 3.67 eV, and at 3.84 eV all of them do, a spread of 0.17 eV. By axis, it is first reached at 3.78 eV along a, 3.67 eV along b and 3.84 eV along c.", "Up to 11 eV, the mean ε₂, smoothed by 0.1 eV, has peaks of 6.9 at 4.7 eV, 5.6 at 5.9 eV and 5.5 at 8.5 eV.", "Sunlight (AM1.5G) offers 1.2 mA/cm² above the band gap of 3.16 eV, of which a film 500 nm thick on a mirror, with no reflection at its front, absorbs 0.1 by direct transitions. With only the radiative loss of a perfect absorber with that gap, a film's efficiency would be 0.4%. With so indirect a gap a real film also absorbs with a phonon's help, as silicon does, and could be far more efficient."]}, "run_times": {"this_property": ["HSE06 single point with band energies (9 atoms, 36 k-points, bands at 2 k-points): 15 s on 16 vCPUs (AMD EPYC).", "r²SCAN+rVV10 single point with independent-particle optics (9 atoms, 64 k-points, 32-point k-mesh for the optics, 104 bands, k·p interpolation between the k-points): 31 s on 4 vCPUs (AMD EPYC).", "r²SCAN+rVV10 single point with independent-particle optics (9 atoms, 64 k-points, 1 k-point for the optics, 25 empty bands): 58 s on 4 vCPUs (Intel Xeon).", "Together these used 9.9 vCPU-minutes."]}}